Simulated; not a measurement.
{"formula": "Ba2YAlO5", "space_group": "P2_1/c", "property": "band gap under pressure", "method": {"name": "r²SCAN, from cells of slightly less and more volume with the shape and atoms relaxed, at 0 K", "program": "dft", "known_error": "In our tests of r²SCAN on nine mostly stiff crystals without moments, the gap's dE/d ln V was on average 1.0 eV from the measured one and its dE/dP 7 meV per GPa, though a soft crystal's error per GPa can be many times that."}, "notes": ["The remaining notes are on the crystal's structure and ground state.", "The gap in r²SCAN is typically 20 to 30% too narrow, by our tests."], "values": {"gap_slope_with_pressure_meV_per_GPa": 103, "gap_slope_with_log_volume_eV": -8.22, "least_direct_gap_slope_with_log_volume_eV": -8.54, "hydrostatic_bulk_modulus_GPa": 79.4}, "structure": {"cell": {"a": 7.654, "b": 6.026, "c": 14.532, "beta": 120.25}, "sites": [["Ba", "4e", 0.1195, 0.2461, 0.1231], ["Ba", "4e", 0.3658, 0.7443, 0.3496], ["Y", "4e", 0.1397, 0.2494, 0.874], ["Al", "4e", 0.3365, 0.74, 0.082], ["O", "4e", 0.0185, 0.534, 0.7669], ["O", "4e", 0.172, 0.739, 0.6341], ["O", "4e", 0.2595, 0.5442, 0.4858], ["O", "4e", 0.2823, 0.0202, 0.516], ["O", "4e", 0.4008, 0.2398, 0.8292]], "relaxed_in": "r²SCAN", "starting_structure": "a guess, made by putting other elements into another crystal's structure, and relaxing or resizing it with learned potentials"}, "ground_state": {"method": "r²SCAN", "program": "dft", "energy_above_hull_meV_per_atom": 0, "band_gap_eV": 4.49, "magnetic_order": "none"}, "notes_on_the_results": {"notes": ["With 2% less and more volume (steps of 0.02 in ln V), and the shape and atoms relaxed, the pressure changes by +1.68 and −1.50 GPa, which is a bulk modulus of 79.4 GPa. Each 1% of volume changes a by 0.47%, b by 0.23% and c by 0.57%, and the angles too.", "The r²SCAN gap changes by +159 meV when squeezed and by −169 meV when stretched, so dE/d ln V is −8.22 eV and dE/dP is 103.4 meV per GPa.", "The least direct gap changes by +171 meV when squeezed and by −170 meV when stretched, so its dE/d ln V is −8.54 eV and its dE/dP is 107.4 meV per GPa."]}, "run_times": {"this_property": ["r²SCAN relaxation in a fixed cell, 9 runs (36 atoms, 80 k-points): from 22 s (1 step) to 69 s (5 steps) on 16 vCPUs (AMD EPYC), summing to 7.3 min.", "r²SCAN single point with band energies, 3 runs (36 atoms, 18 k-points): from 20 s (bands at 39 k-points) to 21 s (bands at 38 k-points) on 16 vCPUs (AMD EPYC), summing to 61 s.", "Together these used 2.2 vCPU-hours."]}}